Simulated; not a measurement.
{"formula": "Li3Ag4Zn2", "space_group": "P-3m1", "property": "orbital make-up of the electronic states", "method": {"name": "r²SCAN, with Löwdin's projections of the states", "program": "our DFT code", "known_error": "In our tests on 61 crystals, our DFT code and VASP agreed within 0.05 eV on a centre and 1 point on a share nine times in ten, but another choice of orbitals often changes a share by 10 to 60% of itself, and typically moves a centre by 0.1 eV, or by 0.3 for an early metal's d and 0.7 for a metal's p."}, "notes": ["Our DFT code projects the states on free atoms' orbitals, made orthogonal by Löwdin's method, and our own script averages over energy, so counts and shares are approximate.", "A shell's centre is the mean energy of the middle 80% of its filled states, over all its element's atoms, and its marks are the means around their 10% and 90% points. Its count includes its share of the bonds, so a formally empty shell has one too.", "In our tests against measurement (in arXiv:1505.05245 and arXiv:2007.11150), r²SCAN put the d states of Zn and Cd 1.6 to 3.2 eV too high.", "Energies are from the Fermi level, and states are counted down to −12 eV, or −17 for Zn 3d. A shell may have gaps between its marks, so its centre is a mean and needn't be a level. Weight in a distant band can pull a mark far out, and the centre too.", "Densities of states are of both spins, and are converged to about 5%, except beside narrow peaks and in dips. Those at the Fermi level are averaged over about 0.1 eV, so beside a steep edge they take in its tail."], "caution": "Some of these results are doubtful; see the notes after them.", "structure": {"cell": {"a": 4.41, "c": 8.221}, "sites": [["Li", "1a", 0, 0, 0], ["Li", "2d", "1/3", "2/3", 0.4437], ["Ag", "2c", 0, 0, 0.3281], ["Ag", "2d", "1/3", "2/3", 0.1112], ["Zn", "2d", "1/3", "2/3", 0.7806]], "relaxed_in": "r²SCAN", "starting_structure": "a guess, made by putting other elements into another crystal's structure, and relaxing or resizing it with learned potentials"}, "values": {"filled_shells": {"Ag 4d": {"electrons_per_atom": 9.9, "centre_eV": -5.03, "lower_mark_eV": -6.0, "upper_mark_eV": -4.2}, "Zn 3d": {"electrons_per_atom": 10.0, "centre_eV": -7.5, "lower_mark_eV": -7.6, "upper_mark_eV": -6.9}}, "states_at_the_fermi_level_per_eV_per_atom": 0.3, "mean_states_per_eV_per_atom_in_ranges_from_the_fermi_level": {"−1.5 to 0 eV": 0.27, "−0.3 to 0 eV": 0.32, "0 to 0.3 eV": 0.28, "0 to 1.5 eV": 0.26}, "shares_at_the_fermi_level_percent": {"Ag 4d": 6, "the rest": 94}, "states_at_the_fermi_level_per_eV_per_atom_of_its_element": {"Ag 4d": 0.038, "Zn 3d": 0.005}}, "ground_state": {"method": "r²SCAN", "program": "our DFT code", "energy_above_hull_meV_per_atom": 2, "magnetic_order": "none"}, "notes_on_the_results": {"notes": ["Within 1.5 eV of the Fermi level the density of states, per eV and atom and averaged over about 0.1 eV, is highest (0.33) at −0.10 eV. Within 1.5 eV of the Fermi level it is lowest (0.20) at −1.15 eV.", "The rest of the states lies in shells that aren't named, such as most elements' outer s, or in no orbital, as between the atoms. At the Fermi level it is so large that the named shells are a poor description. Most metals' empty p shells aren't projected on, so their neighbours' counts and shares take in part of that weight."]}, "run_times": {"this_property": ["Our DFT code, r²SCAN single point with density of states (9 atoms, 405 k-points, 2,312-point k-mesh for the density of states): 16 s on 16 vCPUs (Intel Xeon)."]}}